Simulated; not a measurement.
{"formula": "Cs2PuBr4F2", "space_group": "P-1", "property": "magnetic ground state among collinear orders", "method": {"name": "r²SCAN+U (U = 1 eV on Pu)", "program": "dft", "known_error": "Our tests don't give its error for the magnetic order of a compound of Np or Pu, and it can choose the wrong order, or give one to a crystal that really has none."}, "notes": ["The moments are spins alone, and a site's is that within a sphere whose radius is about 0.4 of its atom's shortest bond.", "The values with spin–orbit coupling rest on a further run, with no atom moved and the spins started along c. All the others leave it out. A small change in an actinide's spin doesn't show that the coupling matters little.", "The moments on plutonium are the spins alone, without the orbital moment, which opposes the spin and is usually as large or larger. The real moments on plutonium, and their order, may be quite different, or they may vanish."], "caution": "Some of these results are doubtful; see the notes after them.", "structure": {"cell": {"a": 6.246, "b": 7.345, "c": 7.515, "alpha": 65.4, "beta": 81.51, "gamma": 76.92}, "sites": [["Cs", "2i", 0.3342, 0.3512, 0.301], ["Pu", "1a", 0, 0, 0], ["Br", "2i", 0.1837, 0.8529, 0.3629], ["Br", "2i", 0.2206, 0.3303, 0.8342], ["F", "2i", 0.2583, 0.7993, 0.9263]], "relaxed_in": "r²SCAN+U (U = 1 eV on Pu)", "starting_structure": "a calculated one from the Alexandria database"}, "values": {"magnetic_order": "ferromagnetic", "kind_of_order_is_decided_in_this_method": false, "net_moment_μB_per_formula_unit": 4.0, "magnetisation_T": 0.15, "site_moments_μB": {"Pu": 3.48}, "with_spin_orbit": {"sizes_of_spin_moments_μB": {"Pu": 3.32}, "net_spin_moment_μB_per_formula_unit": 3.87}, "without_it_on_the_same_k_points": {"sizes_of_spin_moments_μB": {"Pu": 3.48}, "net_spin_moment_μB_per_formula_unit": 4.0}}, "ground_state": {"method": "r²SCAN+U", "program": "dft", "energy_above_hull_meV_per_atom": 55}, "notes_on_the_results": {"notes": ["The lowest orders that were compared lie within 1 meV per magnetic atom of each other, so in this method the crystal would order only below about 10 K, if at all, unless other pairs of spins couple more strongly.", "The crystal's relaxation moved far from the starting structure.", "The crystal's relaxation began in space group C2/m with 9 atoms in the primitive cell, and didn't keep that symmetry.", "The magnetic order is undecided, since the lowest states are too close to rank with confidence. One of them has opposed spins and no net moment, and the values are for another.", "This is the lowest state found from eight collinear starts. With the full k-points, and relaxed only where that promised a gain, the best other state, in which the share of Pu–Pu pairs that are opposed is all at 6.25 Å, all at 7.34 Å and none at 7.52 Å, lies 0.3 meV per Pu higher. The gap depends on the order: in r²SCAN+U and on the same k-points, another state, with opposed spins and no net moment, has a gap that is 0.10 eV wider.", "The electrons with a U may settle in several states, and this is the lowest that a search found in this cell. The orbitals with a U have less symmetry than the starting structure, and the atoms were free to follow. An order of f orbitals can distort a crystal far more here than it really does."]}}